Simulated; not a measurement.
{"formula": "Na2CuSiS4", "space_group": "I-4", "property": "band gap", "method": {"name": "HSE06, without phonons or spin–orbit coupling", "program": "dft", "known_error": "In our tests on 44 magnetic insulators of 3d metals, HSE06 missed the measured gap, mostly an edge of absorption, by 0.7 eV on average, and was usually too wide."}, "notes": ["The least direct gap is taken within one spin.", "HSE06's band edges were sought on its k-mesh, at points where the ground state's bands lie at or near their edges, and where its own levels pointed to a narrower gap. So a place that symmetry doesn't fix is usually taken from those bands, and is only rough.", "Coordinates of k are in the reciprocal axes of the conventional cell.", "The remaining notes are on the crystal's structure and ground state.", "r²SCAN can choose the wrong magnetic order, or give one to a crystal that really has none."], "values": {"band_gap_eV": 1.49, "gap_type": "indirect", "valence_top_at": "zone-boundary point k = (0, 0, 1)", "conduction_bottom_at": "near k = (0, 0, 0.37)", "least_direct_gap_eV": 1.84, "least_direct_gap_at": "near k = (0.75, 0.25, 0)", "sizes_of_the_largest_moments_within_atomic_spheres_μB": {"Cu": 0.5}}, "structure": {"cell": {"a": 6.546, "c": 7.656}, "sites": [["Na", "2a", 0, 0, 0], ["Na", "2c", 0, 0.5, 0.25], ["Cu", "2b", 0, 0, 0.5], ["Si", "2d", 0, 0.5, 0.75], ["S", "8g", 0.169, 0.2791, 0.6048]], "relaxed_in": "r²SCAN", "starting_structure": "a calculated one from the Open Quantum Materials Database"}, "ground_state": {"method": "r²SCAN", "program": "dft", "energy_above_hull_meV_per_atom": 42, "band_gap_eV": 0.44, "magnetic_order": "ferromagnetic"}, "notes_on_the_results": {"notes": ["Both edges belong to the minority spin."]}, "run_times": {"this_property": ["HSE06 single point with band energies (8 atoms, 4×4×4 k-mesh, bands at 4 k-points, spin-polarised): 35 s on 16 vCPUs (Intel Xeon)."]}}